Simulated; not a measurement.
{"formula": "MnPdPtIn", "space_group": "I-4m2", "property": "relaxed structure and formation energy", "method": {"name": "r²SCAN", "program": "our DFT code", "known_error": "On magnetic metals in our tests, it missed measured formation enthalpies by 0.08 eV per atom and volumes by 2% on average. Its competing phases and elements may have used any of our builds. Put on one zero, their energies agreed within 0.13 meV per atom in nine of ten, but about one magnetic run in fifty ended in another state."}, "notes": ["A learned potential took the relaxation's first steps, and DFT finished it. No distortion of lower symmetry was looked for, except any that an order of spins or orbitals brings, so the crystal may be unstable against one.", "The values with spin–orbit coupling rest on a further run, with no atom moved and the spins started along c. All the others leave it out. In our tests on six compounds, our DFT code and VASP differed by 0.01 eV per atom on average in the coupling's effect on the formation energy.", "The hull is built from a list of measured and predicted phases of these elements, in the same method. Most of those were relaxed by a learned potential and then loosely by DFT, which in a few left the potential's cell as it was.", "In our tests the cohesive energies of 22 transition metals missed by 0.4 eV per atom on average, and a compound carries its elements' errors in proportion.", "The states at the Fermi level are averaged over about 0.1 eV.", "Our list of phases has no other structure of this formula, so none was compared.", "r²SCAN can give a metal moments that are too large, or that the real one lacks, and can choose the wrong order."], "caution": "Some of these results are doubtful; see the notes after them.", "structure": {"cell": {"a": 4.66, "c": 5.991}, "sites": [["Mn", "2a", 0, 0, 0], ["Pd", "2c", 0, 0.5, 0.25], ["Pt", "2d", 0, 0.5, 0.75], ["In", "2b", 0, 0, 0.5]], "relaxed_in": "r²SCAN", "before_relaxation": {"source": "a calculated one from the Alexandria database", "space_group": "F-43m", "cell": {"a": 6.417}, "sites": [["Mn", "4a", 0, 0, 0], ["Pd", "4c", 0.25, 0.25, 0.25], ["Pt", "4d", 0.75, 0.75, 0.75], ["In", "4b", 0.5, 0.5, 0.5]]}}, "values": {"formation_energy_eV_per_atom": -0.608, "energy_above_hull_meV_per_atom": 59, "cohesive_energy_eV_per_atom": 4.46, "band_gap_eV": 0.0, "states_at_fermi_level_per_eV_per_atom": 0.36, "unenhanced_sommerfeld_coefficient_mJ_per_K2_per_mol_of_atoms": 0.85, "density_g_per_cm3": 12.03, "volume_Å3_per_atom": 16.26, "magnetic_order": "antiferromagnetic", "kind_of_order_is_decided_in_this_method": true, "net_moment_μB_per_formula_unit": 0.0, "formation_energy_with_spin_orbit_eV_per_atom": -0.589, "band_gap_with_spin_orbit_eV": 0.0, "states_at_fermi_level_with_spin_orbit_per_eV_per_atom": 0.36, "dimensions_of_bonding": 3, "is_polar": false, "nearest_neighbours_Å": {"Mn–Pd": 2.77, "Mn–Pt": 2.77, "Pd–In": 2.77}, "neighbours": {"Mn": "4 Pd at 2.77 Å, 4 Pt at 2.77 Å and 2 In at 3.00 Å", "Pd": "4 Mn at 2.77 Å, 4 In at 2.77 Å and 2 Pt at 3.00 Å", "Pt": "4 Mn at 2.77 Å, 4 In at 2.77 Å and 2 Pd at 3.00 Å", "In": "4 Pd at 2.77 Å, 4 Pt at 2.77 Å and 2 Mn at 3.00 Å"}, "lowest_mixture_of_other_formulas": [{"formula": "MnPt", "space_group": "P4/mmm", "share_of_atoms": 0.5, "formation_energy_eV_per_atom": -0.76, "structure_is_from": "the Materials Project"}, {"formula": "Pd13In9", "space_group": "P-3m1", "share_of_atoms": 0.262, "formation_energy_eV_per_atom": -0.588, "structure_is_by_analogy": true}, {"formula": "Pd2In3", "space_group": "P-3m1", "share_of_atoms": 0.238, "formation_energy_eV_per_atom": -0.556, "structure_is_from": "the Materials Project"}], "energy_above_that_mixture_meV_per_atom": 59}, "notes_on_the_results": {"notes": ["The crystal's relaxation began in space group F-43m with 4 atoms in the primitive cell, and didn't keep that symmetry.", "The formation energy is relative to antiferromagnetic δ-Mn (lower in r²SCAN than its usual form), fcc Pd (ferromagnetic in r²SCAN, unlike the real metal; the moments lower that metal by about 10 meV per Pd atom), fcc Pt and tetragonal In.", "A non-collinear magnetic order, of which none was calculated, is likely to be lower."]}, "run_times": {"relaxation_and_ground_state": ["The learned potential PET-OMat, first guess at the structure, which DFT may not use (4 atoms): 9 s on 4 vCPUs (AMD EPYC).", "Our DFT code, r²SCAN single point, 5 runs (spin-polarised): from 7 s (4 atoms, 5×5×5 k-mesh) to 39 s (8 atoms, 432 k-points, light settings) on 4 vCPUs (Intel Xeon), summing to 95 s.", "Our DFT code, r²SCAN single point, 5 runs (spin-polarised): from 8 s (16 atoms, 216 k-points, light settings) to 73 s (16 atoms, 864 k-points) on 16 vCPUs, summing to 2.8 min.", "Our DFT code, r²SCAN relaxation (4 atoms, 8×8×8 k-mesh, spin-polarised, 4 steps): 25 s on 4 vCPUs (Intel Xeon).", "Our DFT code, r²SCAN relaxation, 5 runs (spin-polarised): from 8 s (4 atoms, 15×15×15 k-mesh, 4 steps) to 1.9 min (16 atoms, 864 k-points, 10 steps) on 16 vCPUs (AMD EPYC), summing to 4.3 min.", "Our DFT code, r²SCAN single point with band energies (16 atoms, 864 k-points, bands at 90 k-points, spin-polarised): 51 s on 16 vCPUs (AMD EPYC).", "Our DFT code, r²SCAN single point with density of states (16 atoms, 75 k-points, 600-point k-mesh for the density of states, spin-polarised): 20 s on 16 vCPUs (AMD EPYC).", "Our DFT code, r²SCAN+SOC single point with density of states (16 atoms, 75 k-points, 600-point k-mesh for the density of states): 50 s on 16 vCPUs (AMD EPYC).", "Together these used 2.6 vCPU-hours."]}}